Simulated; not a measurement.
{"series": "A molecule breaks one of a surface atom's bonds (the etchant: SF₄; the proton's relay: none; the surface: β-Si₃N₄(0001) with 6.0 NH₂ and 6.0 NH per nm²; the site: 1; the atom's end groups at first: F; the kind of bond: one to the solid; the earlier steps' gas: HF)", "what_changes": "the number of earlier steps on that atom", "about": "These values are gathered from the members' own records, and the series may have further members that aren't given here. A pair of members is compared in the methods that have both. The methods disagree on it if two put it in opposite orders, each by more than any stated margin, and it's otherwise too close to tell if one is within that margin. Signs are counted likewise. A percentage is null where the mean size is within the margin. Agreement between methods doesn't show that they're right.", "quantities": [{"quantity": "the adsorption energy, in eV", "methods_and_checks": [{"for": ["1, (*N)₂SiF₂, bond to *N (a back bond)"], "about": "Plane-wave PAW DFT on slabs in VASP 6.6.1, with no zero-point terms. A learned potential proposed the structures, r²SCAN+rVV10 converged them, and any other method is a single point on those. Where 17 saddles from the same search were set against experiments, mostly for small molecules on silicon and metals, r²SCAN+rVV10's energy from the gas was off by 0.38 eV on average (70% of their mean size), and too low in 16. Against seven measured activation energies of eliminations from silanes, halodisilanes and germanes in the gas, r²SCAN+rVV10 with zero-point terms was off by 0.18 eV on average (8%), and missed our mark on the changes between like reactions (0.28 eV off, or about 100% of their mean size). On those molecules ωB97M-V (7%) and CCSD(T) (5%) met our marks. The highest step of one atom's removal didn't predict the measured activation energies of eight whole etches of Si and SiO₂, and missed our mark. Three of those, all by halogens or their atoms, had a stage for which no path to a stable product was found, and the other five were off by 0.8 eV on average (about 80%). These checks, and any counts of repeated searches, are from calculations in our DFT code, another code. The quickest 26 of 28 steps that were searched afresh in both codes had the same sort of outcome, though in one a search found only a part of the path. Their r²SCAN+rVV10 barriers and other energies differed by a mean 0.018 eV (under 2%), and by at most 0.05 eV but for two reaction energies (0.13 and 0.28 eV), whose searches probably found different products. The other 2 weren't compared. RPBE has no dispersion term, so can put a state that dispersion binds, as it does a large adsorbed molecule, far too high. The methods' agreement is therefore also counted without it."}, {"for": ["2, (*N)SiF₃, bond to *N (a back bond)"], "about": "Plane-wave PAW DFT on slabs in VASP 6.6.1, with no zero-point terms. A learned potential proposed the structures, r²SCAN+rVV10 converged them, and any other method is a single point on those. Where 17 saddles from the same search were set against experiments, mostly for small molecules on silicon and metals, r²SCAN+rVV10's energy from the gas was off by 0.38 eV on average (70% of their mean size), and too low in 16. Against seven measured activation energies of eliminations from silanes, halodisilanes and germanes in the gas, r²SCAN+rVV10 with zero-point terms was off by 0.18 eV on average (8%), and missed our mark on the changes between like reactions (0.28 eV off, or about 100% of their mean size). On those molecules ωB97M-V (7%) and CCSD(T) (5%) met our marks. The highest step of one atom's removal didn't predict the measured activation energies of eight whole etches of Si and SiO₂, and missed our mark. Three of those, all by halogens or their atoms, had a stage for which no path to a stable product was found, and the other five were off by 0.8 eV on average (about 80%). These checks, and any counts of repeated searches, are from calculations in our DFT code, another code. The quickest 26 of 28 steps that were searched afresh in both codes had the same sort of outcome, though in one a search found only a part of the path. Their r²SCAN+rVV10 barriers and other energies differed by a mean 0.018 eV (under 2%), and by at most 0.05 eV but for two reaction energies (0.13 and 0.28 eV), whose searches probably found different products. The other 2 weren't compared. RPBE has no dispersion term, so can put a state that dispersion binds, as it does a large adsorbed molecule, far too high. The methods' agreement is therefore also counted without it. A value “on a cluster” is a hybrid's on the slab, corrected to the named method on a cluster that is cut from it, and so isn't independent of that hybrid's."}], "members": [{"member": "1, (*N)₂SiF₂, bond to *N (a back bond)", "note": "Its own record lists a doubt.", "r²SCAN+rVV10": -0.76, "HSE06-D3(BJ)": -0.62, "rev-vdW-DF2": -0.7, "RPBE": -0.03}, {"member": "2, (*N)SiF₃, bond to *N (a back bond)", "note": "Its own record lists a doubt. Its path starts after some of the surface's atoms have changed their bonds, whose barrier wasn't calculated. It counts from a form of the surface 0.13 eV below the prepared one.", "r²SCAN+rVV10": -0.61, "HSE06-D3(BJ)": -0.47, "rev-vdW-DF2": -0.59, "RPBE": 0.01, "ωB97M-V on a cluster": -0.47}], "agreement": {"margin": 0.03, "all methods but RPBE and ωB97M-V on a cluster": {"on_each_member's_sign": {"agree": 2, "disagree": 0}, "on_each_pair's_order": {"agree": 1, "disagree": 0}}, "all methods": {"on_each_member's_sign": {"agree": 0, "disagree": 0, "too_close_to_tell": 2}, "on_each_pair's_order": {"agree": 1, "disagree": 0}}, "HSE06-D3(BJ) against r²SCAN+rVV10": {"on_each_member's_sign": {"agree": 2, "disagree": 0}, "on_each_pair's_order": {"agree": 1, "disagree": 0}, "mean_difference": 0.14, "mean_absolute_difference_as_percent_of_the_mean_size": 20.4, "mean_absolute_difference_in_changes_between_members_as_percent_of_their_mean_size": 0.0}, "rev-vdW-DF2 against r²SCAN+rVV10": {"on_each_member's_sign": {"agree": 2, "disagree": 0}, "on_each_pair's_order": {"agree": 1, "disagree": 0}, "mean_difference": 0.04, "mean_absolute_difference_as_percent_of_the_mean_size": 5.8, "mean_absolute_difference_in_changes_between_members_as_percent_of_their_mean_size": 26.7}, "RPBE against r²SCAN+rVV10": {"on_each_member's_sign": {"agree": 0, "disagree": 0, "too_close_to_tell": 2}, "on_each_pair's_order": {"agree": 1, "disagree": 0}, "mean_difference": 0.675, "mean_absolute_difference_as_percent_of_the_mean_size": 98.5, "mean_absolute_difference_in_changes_between_members_as_percent_of_their_mean_size": 73.3}}}, {"quantity": "the reaction energy, in eV", "methods_and_checks": [{"for": ["1, (*N)₂SiF₂, bond to *N (a back bond)"], "about": "Plane-wave PAW DFT on slabs in VASP 6.6.1, with no zero-point terms. A learned potential proposed the structures, r²SCAN+rVV10 converged them, and any other method is a single point on those. Where 17 saddles from the same search were set against experiments, mostly for small molecules on silicon and metals, r²SCAN+rVV10's energy from the gas was off by 0.38 eV on average (70% of their mean size), and too low in 16. Against seven measured activation energies of eliminations from silanes, halodisilanes and germanes in the gas, r²SCAN+rVV10 with zero-point terms was off by 0.18 eV on average (8%), and missed our mark on the changes between like reactions (0.28 eV off, or about 100% of their mean size). On those molecules ωB97M-V (7%) and CCSD(T) (5%) met our marks. The highest step of one atom's removal didn't predict the measured activation energies of eight whole etches of Si and SiO₂, and missed our mark. Three of those, all by halogens or their atoms, had a stage for which no path to a stable product was found, and the other five were off by 0.8 eV on average (about 80%). These checks, and any counts of repeated searches, are from calculations in our DFT code, another code. The quickest 26 of 28 steps that were searched afresh in both codes had the same sort of outcome, though in one a search found only a part of the path. Their r²SCAN+rVV10 barriers and other energies differed by a mean 0.018 eV (under 2%), and by at most 0.05 eV but for two reaction energies (0.13 and 0.28 eV), whose searches probably found different products. The other 2 weren't compared. RPBE has no dispersion term, so can put a state that dispersion binds, as it does a large adsorbed molecule, far too high. The methods' agreement is therefore also counted without it."}, {"for": ["2, (*N)SiF₃, bond to *N (a back bond)"], "about": "Plane-wave PAW DFT on slabs in VASP 6.6.1, with no zero-point terms. A learned potential proposed the structures, r²SCAN+rVV10 converged them, and any other method is a single point on those. Where 17 saddles from the same search were set against experiments, mostly for small molecules on silicon and metals, r²SCAN+rVV10's energy from the gas was off by 0.38 eV on average (70% of their mean size), and too low in 16. Against seven measured activation energies of eliminations from silanes, halodisilanes and germanes in the gas, r²SCAN+rVV10 with zero-point terms was off by 0.18 eV on average (8%), and missed our mark on the changes between like reactions (0.28 eV off, or about 100% of their mean size). On those molecules ωB97M-V (7%) and CCSD(T) (5%) met our marks. The highest step of one atom's removal didn't predict the measured activation energies of eight whole etches of Si and SiO₂, and missed our mark. Three of those, all by halogens or their atoms, had a stage for which no path to a stable product was found, and the other five were off by 0.8 eV on average (about 80%). These checks, and any counts of repeated searches, are from calculations in our DFT code, another code. The quickest 26 of 28 steps that were searched afresh in both codes had the same sort of outcome, though in one a search found only a part of the path. Their r²SCAN+rVV10 barriers and other energies differed by a mean 0.018 eV (under 2%), and by at most 0.05 eV but for two reaction energies (0.13 and 0.28 eV), whose searches probably found different products. The other 2 weren't compared. RPBE has no dispersion term, so can put a state that dispersion binds, as it does a large adsorbed molecule, far too high. The methods' agreement is therefore also counted without it. A value “on a cluster” is a hybrid's on the slab, corrected to the named method on a cluster that is cut from it, and so isn't independent of that hybrid's."}], "members": [{"member": "1, (*N)₂SiF₂, bond to *N (a back bond)", "note": "Its own record lists a doubt.", "r²SCAN+rVV10": 0.24, "HSE06-D3(BJ)": 0.51, "rev-vdW-DF2": 0.39, "RPBE": 1.97}, {"member": "2, (*N)SiF₃, bond to *N (a back bond)", "note": "Its own record lists a doubt. Its path starts after some of the surface's atoms have changed their bonds, whose barrier wasn't calculated. It counts from a form of the surface 0.13 eV below the prepared one. It's to the lowest product found. The path's own is +0.48 eV in r²SCAN+rVV10.", "r²SCAN+rVV10": -0.84, "HSE06-D3(BJ)": -0.63, "rev-vdW-DF2": -0.8, "RPBE": -0.58}], "agreement": {"margin": 0.03, "all methods but RPBE": {"on_each_member's_sign": {"agree": 2, "disagree": 0}, "on_each_pair's_order": {"agree": 1, "disagree": 0}}, "all methods": {"on_each_member's_sign": {"agree": 2, "disagree": 0}, "on_each_pair's_order": {"agree": 1, "disagree": 0}}, "HSE06-D3(BJ) against r²SCAN+rVV10": {"on_each_member's_sign": {"agree": 2, "disagree": 0}, "on_each_pair's_order": {"agree": 1, "disagree": 0}, "mean_difference": 0.24, "mean_absolute_difference_as_percent_of_the_mean_size": 44.4, "mean_absolute_difference_in_changes_between_members_as_percent_of_their_mean_size": 5.6}, "rev-vdW-DF2 against r²SCAN+rVV10": {"on_each_member's_sign": {"agree": 2, "disagree": 0}, "on_each_pair's_order": {"agree": 1, "disagree": 0}, "mean_difference": 0.095, "mean_absolute_difference_as_percent_of_the_mean_size": 17.6, "mean_absolute_difference_in_changes_between_members_as_percent_of_their_mean_size": 10.2}, "RPBE against r²SCAN+rVV10": {"on_each_member's_sign": {"agree": 2, "disagree": 0}, "on_each_pair's_order": {"agree": 1, "disagree": 0}, "mean_difference": 0.995, "mean_absolute_difference_as_percent_of_the_mean_size": 184.3, "mean_absolute_difference_in_changes_between_members_as_percent_of_their_mean_size": 136.1}}}]}